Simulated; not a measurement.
{"series": "Responses to fields and strains: ZrO2, in a cell of 32 formula units, as a (011) film", "what_changes": "the strain", "about": "These values are gathered from the members' own records, and the series may have further members that aren't given here. A pair of members is compared in the methods that have both. The methods disagree on it if two put it in opposite orders, each by more than any stated margin, and it's otherwise too close to tell if one is within that margin. Signs are counted likewise. A percentage is null where the mean size is within the margin. Agreement between methods doesn't show that they're right.", "quantities": [{"quantity": "the polar phase's static permittivity normal to the film", "methods_and_checks": ["DFT, for one domain at 0 K, from structures that the learned potential PET-MAD proposed. Each functional has its own relaxations. Against measurements, the static permittivity of stress-free cells in r²SCAN+rVV10 had errors of −31 to +145% (8 values) in HfO2 and its alloys and −11 to +27% (6 values) in ZrO2 and its alloys."], "members": [{"member": "-3%", "r²SCAN+rVV10": 26.0, "r²SCAN": 26.7, "PBEsol": 27.2, "LDA": 25.6}, {"member": "-2%", "r²SCAN+rVV10": 25.9, "r²SCAN": 26.7, "PBEsol": 27.2, "LDA": 25.4}, {"member": "-1%", "r²SCAN+rVV10": 26.2, "r²SCAN": 27.1, "PBEsol": 27.6, "LDA": 25.6}, {"member": "0%", "r²SCAN+rVV10": 26.8, "r²SCAN": 27.8, "PBEsol": 28.2, "LDA": 26.2}, {"member": "1%", "r²SCAN+rVV10": 27.7, "r²SCAN": 28.8, "PBEsol": 29.1, "LDA": 26.9}, {"member": "2%", "r²SCAN+rVV10": 28.8, "r²SCAN": 30.0, "PBEsol": 30.2, "LDA": 27.9}, {"member": "3%", "r²SCAN+rVV10": 30.2, "r²SCAN": 31.5, "PBEsol": 31.6, "LDA": 29.1}], "agreement": {"margin": 0.3, "all methods": {"on_each_member's_sign": {"agree": 7, "disagree": 0}, "on_each_pair's_order": {"agree": 18, "disagree": 0, "too_close_to_tell": 3}}, "r²SCAN against r²SCAN+rVV10": {"on_each_member's_sign": {"agree": 7, "disagree": 0}, "on_each_pair's_order": {"agree": 18, "disagree": 0, "too_close_to_tell": 3}, "mean_difference": 1.0, "mean_absolute_difference_as_percent_of_the_mean_size": 3.7, "mean_absolute_difference_in_changes_between_members_as_percent_of_their_mean_size": 14.0}, "PBEsol against r²SCAN+rVV10": {"on_each_member's_sign": {"agree": 7, "disagree": 0}, "on_each_pair's_order": {"agree": 18, "disagree": 0, "too_close_to_tell": 3}, "mean_difference": 1.36, "mean_absolute_difference_as_percent_of_the_mean_size": 5.0, "mean_absolute_difference_in_changes_between_members_as_percent_of_their_mean_size": 4.0}, "LDA against r²SCAN+rVV10": {"on_each_member's_sign": {"agree": 7, "disagree": 0}, "on_each_pair's_order": {"agree": 18, "disagree": 0, "too_close_to_tell": 3}, "mean_difference": -0.7, "mean_absolute_difference_as_percent_of_the_mean_size": 2.6, "mean_absolute_difference_in_changes_between_members_as_percent_of_their_mean_size": 15.5}}}, {"quantity": "the polar phase's e33, in C/m²", "methods_and_checks": ["DFT, for one domain at 0 K, from structures that the learned potential PET-MAD proposed. Each functional has its own relaxations. Signs are for an axis along the polarisation, as counted from the fluorite structure. This quantity wasn't checked against measurements in HfO2 or ZrO2."], "members": [{"member": "-3%", "r²SCAN+rVV10": -2.23, "r²SCAN": -1.83, "PBEsol": -2.06, "LDA": -2.57}, {"member": "-2%", "r²SCAN+rVV10": -1.85, "r²SCAN": -1.56, "PBEsol": -1.72, "LDA": -2.08}, {"member": "-1%", "r²SCAN+rVV10": -1.7, "r²SCAN": -1.47, "PBEsol": -1.59, "LDA": -1.87}, {"member": "0%", "r²SCAN+rVV10": -1.66, "r²SCAN": -1.49, "PBEsol": -1.57, "LDA": -1.78}, {"member": "1%", "r²SCAN+rVV10": -1.71, "r²SCAN": -1.59, "PBEsol": -1.62, "LDA": -1.77}, {"member": "2%", "r²SCAN+rVV10": -1.86, "r²SCAN": -1.8, "PBEsol": -1.75, "LDA": -1.84}, {"member": "3%", "r²SCAN+rVV10": -2.14, "r²SCAN": -2.23, "PBEsol": -2.02, "LDA": -2.0}], "agreement": {"margin": 0.015, "all methods": {"on_each_member's_sign": {"agree": 7, "disagree": 0}, "on_each_pair's_order": {"agree": 13, "disagree": 7, "too_close_to_tell": 1}}, "r²SCAN against r²SCAN+rVV10": {"on_each_member's_sign": {"agree": 7, "disagree": 0}, "on_each_pair's_order": {"agree": 16, "disagree": 3, "too_close_to_tell": 2}, "mean_difference": 0.169, "mean_absolute_difference_as_percent_of_the_mean_size": 10.3, "mean_absolute_difference_in_changes_between_members_as_percent_of_their_mean_size": 74.5}, "PBEsol against r²SCAN+rVV10": {"on_each_member's_sign": {"agree": 7, "disagree": 0}, "on_each_pair's_order": {"agree": 19, "disagree": 0, "too_close_to_tell": 2}, "mean_difference": 0.117, "mean_absolute_difference_as_percent_of_the_mean_size": 6.2, "mean_absolute_difference_in_changes_between_members_as_percent_of_their_mean_size": 12.0}, "LDA against r²SCAN+rVV10": {"on_each_member's_sign": {"agree": 7, "disagree": 0}, "on_each_pair's_order": {"agree": 16, "disagree": 2, "too_close_to_tell": 3}, "mean_difference": -0.109, "mean_absolute_difference_as_percent_of_the_mean_size": 8.2, "mean_absolute_difference_in_changes_between_members_as_percent_of_their_mean_size": 74.8}}}, {"quantity": "the polar phase's d33 with its plane clamped, in pm/V", "methods_and_checks": ["DFT, for one domain at 0 K, from structures that the learned potential PET-MAD proposed. Each functional has its own relaxations. Signs are for an axis along the polarisation, as counted from the fluorite structure. This quantity wasn't checked against measurements in HfO2 or ZrO2."], "members": [{"member": "-3%", "r²SCAN+rVV10": -1.57, "r²SCAN": -0.96, "PBEsol": -1.18, "LDA": -2.05}, {"member": "-2%", "r²SCAN+rVV10": -1.43, "r²SCAN": -1.02, "PBEsol": -1.1, "LDA": -1.57}, {"member": "-1%", "r²SCAN+rVV10": -1.7, "r²SCAN": -1.41, "PBEsol": -1.41, "LDA": -1.67}, {"member": "0%", "r²SCAN+rVV10": -2.15, "r²SCAN": -1.95, "PBEsol": -1.9, "LDA": -1.97}, {"member": "1%", "r²SCAN+rVV10": -2.71, "r²SCAN": -2.58, "PBEsol": -2.5, "LDA": -2.42}, {"member": "2%", "r²SCAN+rVV10": -3.32, "r²SCAN": -3.21, "PBEsol": -3.18, "LDA": -2.95}, {"member": "3%", "r²SCAN+rVV10": -3.84, "r²SCAN": -3.77, "PBEsol": -3.79, "LDA": -3.52}], "agreement": {"margin": 0.05, "all methods": {"on_each_member's_sign": {"agree": 7, "disagree": 0}, "on_each_pair's_order": {"agree": 18, "disagree": 3}}, "r²SCAN against r²SCAN+rVV10": {"on_each_member's_sign": {"agree": 7, "disagree": 0}, "on_each_pair's_order": {"agree": 20, "disagree": 1}, "mean_difference": 0.26, "mean_absolute_difference_as_percent_of_the_mean_size": 10.9, "mean_absolute_difference_in_changes_between_members_as_percent_of_their_mean_size": 20.3}, "PBEsol against r²SCAN+rVV10": {"on_each_member's_sign": {"agree": 7, "disagree": 0}, "on_each_pair's_order": {"agree": 21, "disagree": 0}, "mean_difference": 0.237, "mean_absolute_difference_as_percent_of_the_mean_size": 9.9, "mean_absolute_difference_in_changes_between_members_as_percent_of_their_mean_size": 12.6}, "LDA against r²SCAN+rVV10": {"on_each_member's_sign": {"agree": 7, "disagree": 0}, "on_each_pair's_order": {"agree": 19, "disagree": 2}, "mean_difference": 0.0814, "mean_absolute_difference_as_percent_of_the_mean_size": 10.8, "mean_absolute_difference_in_changes_between_members_as_percent_of_their_mean_size": 31.8}}}, {"quantity": "the monoclinic phase's static permittivity normal to the film, with its long axis (when stress-free) at about 45° to the film's normal, its twofold axis in the film's plane and the normal within its acute angle", "methods_and_checks": ["DFT, for one domain at 0 K, from structures that the learned potential PET-MAD proposed. Each functional has its own relaxations. Against measurements, the static permittivity of stress-free cells in r²SCAN+rVV10 had errors of −31 to +145% (8 values) in HfO2 and its alloys and −11 to +27% (6 values) in ZrO2 and its alloys."], "members": [{"member": "-3%", "r²SCAN+rVV10": 19.2, "r²SCAN": 19.5, "PBEsol": 20.2, "LDA": 19.2}, {"member": "-2%", "r²SCAN+rVV10": 19.6, "r²SCAN": 20.0, "PBEsol": 20.6, "LDA": 19.5}, {"member": "-1%", "r²SCAN+rVV10": 20.2, "r²SCAN": 20.7, "PBEsol": 21.2, "LDA": 20.0}, {"member": "0%", "r²SCAN+rVV10": 21.3, "r²SCAN": 21.9, "PBEsol": 22.2, "LDA": 20.7}], "agreement": {"margin": 0.2, "all methods": {"on_each_member's_sign": {"agree": 4, "disagree": 0}, "on_each_pair's_order": {"agree": 6, "disagree": 0}}, "r²SCAN against r²SCAN+rVV10": {"on_each_member's_sign": {"agree": 4, "disagree": 0}, "on_each_pair's_order": {"agree": 6, "disagree": 0}, "mean_difference": 0.45, "mean_absolute_difference_as_percent_of_the_mean_size": 2.2, "mean_absolute_difference_in_changes_between_members_as_percent_of_their_mean_size": 14.5}, "PBEsol against r²SCAN+rVV10": {"on_each_member's_sign": {"agree": 4, "disagree": 0}, "on_each_pair's_order": {"agree": 6, "disagree": 0}, "mean_difference": 0.975, "mean_absolute_difference_as_percent_of_the_mean_size": 4.9, "mean_absolute_difference_in_changes_between_members_as_percent_of_their_mean_size": 4.3}, "LDA against r²SCAN+rVV10": {"on_each_member's_sign": {"agree": 4, "disagree": 0}, "on_each_pair's_order": {"agree": 6, "disagree": 0}, "mean_difference": -0.225, "mean_absolute_difference_as_percent_of_the_mean_size": 1.1, "mean_absolute_difference_in_changes_between_members_as_percent_of_their_mean_size": 27.5}}}, {"quantity": "the tetragonal phase's static permittivity normal to the film, with its fourfold axis in the film's plane", "methods_and_checks": ["DFT, for one domain at 0 K, from structures that the learned potential PET-MAD proposed. Each functional has its own relaxations. Against measurements, the static permittivity of stress-free cells in r²SCAN+rVV10 had errors of −31 to +145% (8 values) in HfO2 and its alloys and −11 to +27% (6 values) in ZrO2 and its alloys."], "members": [{"member": "-2%", "r²SCAN+rVV10": 113.2, "r²SCAN": 181.0, "PBEsol": 113.4, "LDA": 66.6}, {"member": "-1%", "r²SCAN+rVV10": 89.4, "r²SCAN": 117.1, "PBEsol": 94.5, "LDA": 62.8}, {"member": "0%", "r²SCAN+rVV10": 72.6, "r²SCAN": 85.5, "PBEsol": 78.5, "LDA": 58.6}, {"member": "1%", "r²SCAN+rVV10": 60.7, "r²SCAN": 67.2, "PBEsol": 66.0, "LDA": 52.9}, {"member": "2%", "note": "In LDA the tetragonal cell has distorted with the cell's own period, and only 0% of the Hf and Zr that could have eight bonds keep them. That can halve its permittivity. The other methods are in a less distorted form. The tetragonal phase's ions don't respond linearly to fields of ±1 MV/cm in r²SCAN+rVV10, so its linear values may hold only for much smaller ones. The tetragonal phase's atoms moved further after its cell was relaxed, which leaves a stress of 0.8 GPa in LDA.", "r²SCAN+rVV10": 45.9, "PBEsol": 46.4, "LDA": 34.0}, {"member": "3%", "note": "In every method the tetragonal cell has distorted with the cell's own period, and only 0% of the Hf and Zr that could have eight bonds keep them. That can halve its permittivity. The tetragonal phase's ions don't respond linearly to fields of ±1 MV/cm in r²SCAN+rVV10, so its linear values may hold only for much smaller ones.", "r²SCAN+rVV10": 36.1, "PBEsol": 37.1, "LDA": 33.0}], "agreement": {"margin": 0.7, "all methods": {"on_each_member's_sign": {"agree": 6, "disagree": 0}, "on_each_pair's_order": {"agree": 15, "disagree": 0}}, "PBEsol against r²SCAN+rVV10": {"on_each_member's_sign": {"agree": 6, "disagree": 0}, "on_each_pair's_order": {"agree": 15, "disagree": 0}, "mean_difference": 3.0, "mean_absolute_difference_as_percent_of_the_mean_size": 4.3, "mean_absolute_difference_in_changes_between_members_as_percent_of_their_mean_size": 8.9}, "LDA against r²SCAN+rVV10": {"on_each_member's_sign": {"agree": 6, "disagree": 0}, "on_each_pair's_order": {"agree": 15, "disagree": 0}, "mean_difference": -18.3, "mean_absolute_difference_as_percent_of_the_mean_size": 26.3, "mean_absolute_difference_in_changes_between_members_as_percent_of_their_mean_size": 52.3}, "r²SCAN against r²SCAN+rVV10": {"on_each_member's_sign": {"agree": 4, "disagree": 0}, "on_each_pair's_order": {"agree": 6, "disagree": 0}, "mean_difference": 28.7, "mean_absolute_difference_as_percent_of_the_mean_size": 34.2, "mean_absolute_difference_in_changes_between_members_as_percent_of_their_mean_size": 114.0}}}, {"quantity": "the monoclinic phase's static permittivity normal to the film, with its long axis (when stress-free) at about 45° to the film's normal, its twofold axis in the film's plane and the normal within its obtuse angle", "methods_and_checks": ["DFT, for one domain at 0 K, from structures that the learned potential PET-MAD proposed. Each functional has its own relaxations. Against measurements, the static permittivity of stress-free cells in r²SCAN+rVV10 had errors of −31 to +145% (8 values) in HfO2 and its alloys and −11 to +27% (6 values) in ZrO2 and its alloys."], "members": [{"member": "2%", "r²SCAN+rVV10": 24.0, "r²SCAN": 24.1, "PBEsol": 24.2, "LDA": 22.8}, {"member": "3%", "r²SCAN+rVV10": 22.8, "r²SCAN": 23.2, "PBEsol": 23.4, "LDA": 22.0}], "agreement": {"margin": 0.2, "all methods": {"on_each_member's_sign": {"agree": 2, "disagree": 0}, "on_each_pair's_order": {"agree": 1, "disagree": 0}}, "r²SCAN against r²SCAN+rVV10": {"on_each_member's_sign": {"agree": 2, "disagree": 0}, "on_each_pair's_order": {"agree": 1, "disagree": 0}, "mean_difference": 0.25, "mean_absolute_difference_as_percent_of_the_mean_size": 1.1, "mean_absolute_difference_in_changes_between_members_as_percent_of_their_mean_size": 25.0}, "PBEsol against r²SCAN+rVV10": {"on_each_member's_sign": {"agree": 2, "disagree": 0}, "on_each_pair's_order": {"agree": 1, "disagree": 0}, "mean_difference": 0.4, "mean_absolute_difference_as_percent_of_the_mean_size": 1.7, "mean_absolute_difference_in_changes_between_members_as_percent_of_their_mean_size": 33.3}, "LDA against r²SCAN+rVV10": {"on_each_member's_sign": {"agree": 2, "disagree": 0}, "on_each_pair's_order": {"agree": 1, "disagree": 0}, "mean_difference": -1.0, "mean_absolute_difference_as_percent_of_the_mean_size": 4.3, "mean_absolute_difference_in_changes_between_members_as_percent_of_their_mean_size": 33.3}}}]}